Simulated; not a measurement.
{"subject": "A step of wet etching: the Al–Sb bond of AlCl₂(H₂O)–SbH₂, attacked in water by H₂O₂, as an oxidant, with 3 further water molecules", "context": "The cluster is a free molecule that stands for one site of AlSb, with no lattice to hold it. A metal starts with at most four neighbours here, fewer than it has in many solids, and so may react far more easily than its film. Its levels include its uptake of water, which is taken to be fast, so they aren't like for like with a nonmetal's. It can take up only the case's own few waters, which it shares with any second metal, so it may still have too few. The etchant is met in peroxide baths. Clusters and etchants are crossed systematically, so this needn't be a workable etch, and one step's rate isn't a film's etch rate.", "cluster_smiles": "[OH2]->[Al:1]([Cl])([Cl])[SbH2:2]", "etchant_smiles": "[OH:3][OH:4]", "numbered_atoms": "1 is the centre, 2 leaves it, and 3 or an atom like it attacks, and parts from 4. Protons on N, O, S and halogens are free to move, so the names are of the starting forms.", "total_charge": 0, "method": {"search": "A learned potential (OrbMol-v2), with a correction for the solvent that we fitted to DFT, searched at random for the complexes, intermediates and saddles, with protons passing directly or by way of the other molecules. It kept only paths on which the named etchant breaks the named bond, though a water may bind the centre too, and which leave the cluster's other bonds whole. So an attack by another of the molecules, on another bond or on a capping group may be faster. Most of that search ran on a quicker network that we taught to copy the potential, which then refined the lowest. A second search tried more of the waters on each metal, and other ways of sharing them and their protons, at the minima and saddles of the likelier paths, and a third did so again at those that then seemed to decide the barrier. DFT converged those that seemed clearly lower, and ωB97M-V chose among them. B3LYP-D4 binds each of a metal's ligands about 10 kJ/mol more weakly than ωB97M-V. That, and its liking for H₃O⁺, were then allowed for in choosing those forms, the paths and the side wells. A further search sought only a 1,2-shift, in which the oxidant's O binds one end of the bond, and the other end moves on to it as the oxidant splits. All structures are closed shells, so no path by way of radicals, or of the solid's own electrons and holes, was searched.", "structures_and_vibrations": "B3LYP-D4 in PySCF, in a C-PCM continuum of water with SMD's radii (but at least 2 Å for metals), then converged the lowest candidates, followed each saddle downhill to both its ends by relaxations in short steps, and gave the vibrations, by differences of its forces. Its basis is def2-SVP on H to F, and def2-TZVP on heavier atoms without the main groups' f functions, with diffuse functions on N, chalcogens and halogens. Every structure, vibration and energy here is from DFT or beyond. ", "energies": "Final energies are single points by PySCF, in the def2-TZVPD basis with density fitting, in SMD's continuum of water at 25 °C, with SMD18's radii for Br and I and at least 2 Å for each metal. Elements past Kr have def2's scalar-relativistic core potentials, and there is no other relativity, no spin–orbit coupling and no counterpoise correction. The second continuum is C-PCM, with 1.2 times the van der Waals radii (1.32 Å for H, and at least 2.4 Å for metals) and no surface tensions. The values in a vacuum are on the same structures. There most ions with two or more negative charges don't bind their last electrons, which only the basis holds in. CCSD(T) is a composite estimate of its basis limit in a vacuum, with ωB97M-V's solvation energy added: Hartree–Fock in quadruple zeta, MP2's correlation extrapolated from triple and quadruple zeta (both by PySCF), and Psi4's DLPNO-CCSD(T) less its local MP2 in triple zeta, with its normal cut-offs, but for a tight one on pairs and looser ones on triples. The bases are jun-cc-pV(n+d)Z for H, B to F and Al to Cl, cc-pwCVnZ for the d block, and aug-cc-pwCVnZ less its highest diffuse shell for the heavier p block, with core potentials from Cu on. The d block's outer cores and the heavier p block's d shells are correlated, and other cores are frozen. On 14 small reactions of ours, the local approximation was 0.014 eV (0.6% of their mean size) from canonical CCSD(T) on average, and at most 0.04 eV (3%), and bound every complex a little too weakly.", "charges_and_bond_orders": "Charges, Wiberg's bond orders (both in intrinsic atomic orbitals) and frontier levels are ωB97M-V's in SMD. Atoms are numbered by their lines in that point's own structure, and angles are in degrees.", "free_energies": "A free energy adds to each method's energy the zero-point and thermal terms of a rigid rotor and harmonic oscillator, with Grimme's free-rotor entropy for soft modes, at 1 mol/L. Each state is the lowest arrangement that was found for it, with no symmetry number or entropy of conformers, so values are for one bond. Changes of conformer and of hydrogen bonds, the moves of protons away from an intermediate's centre or within the reactants' and products' complexes, and a metal's uptake of water are all taken to be fast.", "barriers_and_rates": "The barrier is the largest rise in free energy along the path, from the separate reactants, their complex, or any intermediate that is reached before that rise's top. B3LYP-D4, with estimated thermal terms, judges which minima off the path are so reached. But where such a minimum seemed deep enough to raise the barrier, and its way in lay within about 30 kJ/mol of that top, ωB97M-V at 25 °C settles it for all methods. Every method's barrier is along the path that is lowest by ωB97M-V, which needn't be its own lowest. Rates are Eyring's, with no tunnelling or recrossing. The continuum is that of pure water at 25 °C at every temperature, which is a rough stand-in for a hot or concentrated bath, and its own entropy is counted in the energy. Bringing molecules together costs a gas's entropy here, so a barrier from the separate reactants probably grows too fast with temperature, by roughly 15 kJ/mol in 100 K, and these rates give no reliable activation energy."}, "known_errors": "These calculations missed their check against measurements, in every method. On 31 measured rates of molecules in water, ωB97M-V's barriers are 13 kJ/mol (17%) off on average, which is over a hundredfold in rate. It orders 49 of 53 clearly different pairs of molecules' rates rightly, but its differences are about as far off as the measured ones are large. Against 19 etch rates of Si, Ge and their compounds, each taken as one site's barrier, it's 27 kJ/mol (30%) off, and orders only 16 of 21 clear pairs rightly, so it doesn't predict selectivities. Its 22 activation energies are 30 kJ/mol (51%) too low on average. No molecule tested an oxidation, fluoride's attack on Si, or any bond of Si or Ge but Si–O, and nothing tested HfO₂, ZrO₂, a low-k film or any III–V compound but AlN. For metals, ωB97M-V's barriers are 15 kJ/mol (29%) too low on average for eight exchanges on dissolved Al and Ga. Against nine etch rates of metals' oxides they are 44 (54%) too low, and order only 8 of 14 clear pairs rightly. In our oxidations by peroxides, ωB97M-V is on average 14 kJ/mol (about 12% of the barrier) above CCSD(T) at 100 highest saddles whose O–O is over 1.7 Å, by up to 49, but on average level with it at 292 shorter ones. So a barrier with a long O–O is probably too high, and its choice between two mechanisms with unlike O–O lengths is unreliable. The products' complex is the lowest oxidised form that was found, which may lie further steps beyond the last saddle. In our own tests, three new searches in place of the one, with an earlier and less thorough way of following them up, moved 102 barriers by 4 kJ/mol (6%) on average, 13 of them by over 10, and by at most 26. Converging and vibrating the structures again in a triple-zeta basis on every atom moved 21 smaller cases' barriers by 1.2 kJ/mol (1.4%) on average, and by at most 4. The forces leave out the grid's response. Adding it, on a finer grid, moved 34 structures' free energies by 0.3 kJ/mol on average (0.4% of a typical barrier), and by at most 3.", "separate_reactants": {"about": "The zero of every level is the cluster alone at 1 mol/L, and the etchant together with its waters at 1 mol/L, each in the continuum. Its metal has taken up no more water there, so the other levels include any that it then binds.", "cluster": {"centre": "Al2", "centre's_charge": 0.91, "centre's_neighbours": [{"atoms": "Al2–Sb5", "group": "SbH₂, which leaves", "length_ang": 2.647, "bond_order": 0.93, "charge": 0.02}, {"atoms": "Al2–O1", "group": "OH₂", "length_ang": 1.894, "bond_order": 0.38, "charge": -0.7, "hydrogen_bonds_accepted": 0, "angle_from_the_leaving_atom": 109}, {"atoms": "Al2–Cl3", "group": "Cl", "length_ang": 2.176, "bond_order": 0.78, "charge": -0.48, "hydrogen_bonds_accepted": 0, "angle_from_the_leaving_atom": 115}, {"atoms": "Al2–Cl4", "group": "Cl", "length_ang": 2.172, "bond_order": 0.79, "charge": -0.47, "hydrogen_bonds_accepted": 0, "angle_from_the_leaving_atom": 116}], "highest_filled_eV": -8.376, "lowest_empty_eV": 0.508}, "etchant_with_its_waters": {"molecules": "H₂O₂ + 3 H₂O", "highest_filled_eV": -10.452}}, "mechanism": "oxidation in several steps", "lowest_path_found": [{"point": "the reactants' complex", "molecules": "AlSbH₄OCl₂ + H₂O₂ + 3 H₂O", "free_energy_at_25_C_kJ_per_mol": {"ωB97M-V": 2.9, "PBE0-D3(BJ)": -6.0, "r²SCAN-D4": -5.1, "LC-ωPBE-D3(BJ)": -0.2, "ωB97M-V in C-PCM": 3.9}, "energy_without_thermal_terms_by_ωB97M-V_kJ_per_mol": -57.9, "centre": "Al2", "centre's_charge": 0.91, "centre's_neighbours": [{"atoms": "Al2–Sb5", "group": "SbH₂, which leaves", "length_ang": 2.654, "bond_order": 0.92, "charge": -0.01}, {"atoms": "Al2–O1", "group": "OH₂", "length_ang": 1.833, "bond_order": 0.44, "charge": -0.76, "hydrogen_bonds_accepted": 0, "angle_from_the_leaving_atom": 109}, {"atoms": "Al2–Cl3", "group": "Cl", "length_ang": 2.199, "bond_order": 0.74, "charge": -0.46, "hydrogen_bonds_accepted": 1, "angle_from_the_leaving_atom": 113}, {"atoms": "Al2–Cl4", "group": "Cl", "length_ang": 2.179, "bond_order": 0.79, "charge": -0.47, "hydrogen_bonds_accepted": 0, "angle_from_the_leaving_atom": 117}]}, {"point": "saddle 1", "what": "Between the two ends of its descents, Al2–O6 forms.", "unstable_mode_per_cm": "74i", "that_mode_mostly_changes": ["Al2–O6"], "free_energy_at_25_C_kJ_per_mol": {"ωB97M-V": 17.0, "PBE0-D3(BJ)": 17.8, "r²SCAN-D4": 12.9, "LC-ωPBE-D3(BJ)": 18.2, "ωB97M-V in C-PCM": 11.4}, "energy_without_thermal_terms_by_ωB97M-V_kJ_per_mol": -44.7, "centre": "Al2", "centre's_charge": 0.87, "centre's_neighbours": [{"atoms": "Al2–Sb5", "group": "SbH₂, which leaves", "length_ang": 2.662, "bond_order": 0.91, "charge": -0.02}, {"atoms": "Al2–O1", "group": "OH₂", "length_ang": 1.861, "bond_order": 0.41, "charge": -0.74, "hydrogen_bonds_accepted": 1, "angle_from_the_leaving_atom": 118}, {"atoms": "Al2–Cl3", "group": "Cl", "length_ang": 2.187, "bond_order": 0.77, "charge": -0.48, "hydrogen_bonds_accepted": 0, "angle_from_the_leaving_atom": 125}, {"atoms": "Al2–Cl4", "group": "Cl", "length_ang": 2.249, "bond_order": 0.68, "charge": -0.53, "hydrogen_bonds_accepted": 0, "angle_from_the_leaving_atom": 100}, {"atoms": "Al2–O6", "group": "OH(O)", "length_ang": 2.529, "bond_order": 0.15, "charge": -0.39, "hydrogen_bonds_accepted": 0, "angle_from_the_leaving_atom": 81}]}, {"point": "intermediate 1", "what": "an intermediate with the bond whole, and a new group other than water on the metal", "molecules": "AlSbH₆O₃Cl₂ + 3 H₂O", "free_energy_at_25_C_kJ_per_mol": {"ωB97M-V": 10.4, "PBE0-D3(BJ)": 10.2, "r²SCAN-D4": 0.6, "LC-ωPBE-D3(BJ)": 14.7, "ωB97M-V in C-PCM": -0.8}, "energy_without_thermal_terms_by_ωB97M-V_kJ_per_mol": -52.5, "centre": "Al2", "centre's_charge": 0.92, "centre's_neighbours": [{"atoms": "Al2–Sb5", "group": "SbH₂, which leaves", "length_ang": 2.694, "bond_order": 0.84, "charge": -0.05}, {"atoms": "Al2–O1", "group": "OH₂", "length_ang": 1.872, "bond_order": 0.41, "charge": -0.72, "hydrogen_bonds_accepted": 0, "angle_from_the_leaving_atom": 129}, {"atoms": "Al2–Cl3", "group": "Cl", "length_ang": 2.201, "bond_order": 0.75, "charge": -0.5, "hydrogen_bonds_accepted": 0, "angle_from_the_leaving_atom": 118}, {"atoms": "Al2–Cl4", "group": "Cl", "length_ang": 2.323, "bond_order": 0.6, "charge": -0.57, "hydrogen_bonds_accepted": 0, "angle_from_the_leaving_atom": 91}, {"atoms": "Al2–O7", "group": "OH(O)", "length_ang": 2.025, "bond_order": 0.31, "charge": -0.4, "hydrogen_bonds_accepted": 0, "angle_from_the_leaving_atom": 88}]}, {"point": "saddle 2", "what": "Between the two ends of its descents, Sb5–O7 forms, Al2–Sb5 breaks, O6–O7 breaks and H11 moves from O1 to O6.", "unstable_mode_per_cm": "472i", "that_mode_mostly_changes": ["O6–O7", "Sb5–O7"], "free_energy_at_25_C_kJ_per_mol": {"ωB97M-V": 44.1, "PBE0-D3(BJ)": 29.5, "r²SCAN-D4": -4.4, "LC-ωPBE-D3(BJ)": 58.1, "ωB97M-V in C-PCM": 33.3}, "energy_without_thermal_terms_by_ωB97M-V_kJ_per_mol": -13.1, "centre": "Al2", "centre's_charge": 0.96, "centre's_neighbours": [{"atoms": "Al2–Sb5", "group": "SbH₂, which leaves", "length_ang": 2.778, "bond_order": 0.71, "charge": -0.04}, {"atoms": "Al2–O1", "group": "OH₂", "length_ang": 1.903, "bond_order": 0.38, "charge": -0.72, "hydrogen_bonds_accepted": 0, "angle_from_the_leaving_atom": 152}, {"atoms": "Al2–Cl3", "group": "Cl", "length_ang": 2.238, "bond_order": 0.68, "charge": -0.52, "hydrogen_bonds_accepted": 0, "angle_from_the_leaving_atom": 91}, {"atoms": "Al2–Cl4", "group": "Cl", "length_ang": 2.19, "bond_order": 0.75, "charge": -0.49, "hydrogen_bonds_accepted": 0, "angle_from_the_leaving_atom": 106}, {"atoms": "Al2–O7", "group": "OH(O)", "length_ang": 1.918, "bond_order": 0.36, "charge": -0.44, "hydrogen_bonds_accepted": 0, "angle_from_the_leaving_atom": 78}], "other_changing_bonds": [{"atoms": "Sb5–O7", "length_ang": 3.044, "bond_order": 0.11}, {"atoms": "O6–O7", "length_ang": 1.61, "bond_order": 0.86}]}, {"point": "the products' complex", "molecules": "AlSbH₄O₂Cl₂ + 4 H₂O", "free_energy_at_25_C_kJ_per_mol": {"ωB97M-V": -437.6, "PBE0-D3(BJ)": -424.3, "r²SCAN-D4": -441.2, "LC-ωPBE-D3(BJ)": -434.0, "ωB97M-V in C-PCM": -431.7}, "energy_without_thermal_terms_by_ωB97M-V_kJ_per_mol": -493.9, "centre": "Al2", "centre's_charge": 1.23, "centre's_neighbours": [{"atoms": "Al2–Sb5", "group": "SbH₂(O), which leaves", "length_ang": 3.552, "bond_order": 0.04, "charge": 0.89}, {"atoms": "Al2–O1", "group": "OH", "length_ang": 1.755, "bond_order": 0.56, "charge": -0.91, "hydrogen_bonds_accepted": 2}, {"atoms": "Al2–Cl3", "group": "Cl", "length_ang": 2.168, "bond_order": 0.79, "charge": -0.48, "hydrogen_bonds_accepted": 0}, {"atoms": "Al2–Cl4", "group": "Cl", "length_ang": 2.165, "bond_order": 0.79, "charge": -0.47, "hydrogen_bonds_accepted": 0}, {"atoms": "Al2–O6", "group": "OH(Sb)", "length_ang": 1.785, "bond_order": 0.49, "charge": -0.88, "hydrogen_bonds_accepted": 0}]}], "barrier": {"at_25_C_kJ_per_mol": {"ωB97M-V": 44.1, "PBE0-D3(BJ)": 35.5, "r²SCAN-D4": 18.0, "LC-ωPBE-D3(BJ)": 58.4, "ωB97M-V in C-PCM": 34.1}, "range_over_the_methods_kJ_per_mol": 40.4, "that_range_as_percent_of_ωB97M-V's_barrier": 92, "by_ωB97M-V_it_runs": "from the separate reactants to saddle 2", "its_parts_by_ωB97M-V_kJ_per_mol": {"energy_in_a_vacuum": -73.3, "the_continuum": 60.1, "zero_point_energy": 0.6, "thermal_enthalpy": -1.7, "minus_T_times_entropy": 58.3}, "the_same_rise_by_the_structures'_B3LYP-D4_kJ_per_mol": 27.4}, "rates": [{"celsius": 25, "barrier_by_ωB97M-V_kJ_per_mol": 44.1, "log10_of_the_rate_per_second_with_1_mol_per_L_of_etchant": {"ωB97M-V": 5.1, "PBE0-D3(BJ)": 6.6, "r²SCAN-D4": 9.6, "LC-ωPBE-D3(BJ)": 2.6, "ωB97M-V in C-PCM": 6.8}}, {"celsius": 80, "barrier_by_ωB97M-V_kJ_per_mol": 55.1, "log10_of_the_rate_per_second_with_1_mol_per_L_of_etchant": {"ωB97M-V": 4.7, "PBE0-D3(BJ)": 6.9, "r²SCAN-D4": 9.4, "LC-ωPBE-D3(BJ)": 2.6, "ωB97M-V in C-PCM": 6.3}}], "other_minima": [{"point": "intermediate 2", "what": "an intermediate with the bond whole, and a new group other than water on the metal", "molecules": "AlSbH₃O₂Cl₂⁻ + H₃O⁺ + 3 H₂O", "free_energy_at_25_C_kJ_per_mol": {"ωB97M-V": 19.7, "PBE0-D3(BJ)": 11.1, "r²SCAN-D4": 6.4, "LC-ωPBE-D3(BJ)": 18.7, "ωB97M-V in C-PCM": 13.7}, "energy_without_thermal_terms_by_ωB97M-V_kJ_per_mol": -35.5, "centre": "Al2", "centre's_charge": 0.88, "centre's_neighbours": [{"atoms": "Al2–Sb5", "group": "SbH₂, which leaves", "length_ang": 2.654, "bond_order": 0.91, "charge": -0.01}, {"atoms": "Al2–Cl3", "group": "Cl", "length_ang": 2.183, "bond_order": 0.78, "charge": -0.48, "hydrogen_bonds_accepted": 0, "angle_from_the_leaving_atom": 113}, {"atoms": "Al2–Cl4", "group": "Cl", "length_ang": 2.202, "bond_order": 0.73, "charge": -0.47, "hydrogen_bonds_accepted": 1, "angle_from_the_leaving_atom": 117}, {"atoms": "Al2–O7", "group": "O(O)", "length_ang": 1.826, "bond_order": 0.45, "charge": -0.53, "hydrogen_bonds_accepted": 2, "angle_from_the_leaving_atom": 111}]}], "rival_saddles": [{"between_the_same_states_as": "saddle 2", "point": "saddle 4", "what": "Between the two ends of its descents, Sb5–O6 forms, Al2–Sb5 breaks, O6–O7 breaks, H11 moves from O1 to O9 and H20 moves from O9 to O7.", "unstable_mode_per_cm": "488i", "that_mode_mostly_changes": ["O6–O7", "Sb5–O6"], "free_energy_at_25_C_kJ_per_mol": {"ωB97M-V": 49.1, "PBE0-D3(BJ)": 32.1, "r²SCAN-D4": -5.4, "LC-ωPBE-D3(BJ)": 65.9, "ωB97M-V in C-PCM": 45.3}, "energy_without_thermal_terms_by_ωB97M-V_kJ_per_mol": -9.7, "centre": "Al2", "centre's_charge": 0.96, "centre's_neighbours": [{"atoms": "Al2–Sb5", "group": "SbH₂, which leaves", "length_ang": 2.781, "bond_order": 0.71, "charge": -0.02}, {"atoms": "Al2–O1", "group": "OH₂", "length_ang": 1.862, "bond_order": 0.41, "charge": -0.75, "hydrogen_bonds_accepted": 0, "angle_from_the_leaving_atom": 114}, {"atoms": "Al2–Cl3", "group": "Cl", "length_ang": 2.255, "bond_order": 0.66, "charge": -0.53, "hydrogen_bonds_accepted": 0, "angle_from_the_leaving_atom": 88}, {"atoms": "Al2–Cl4", "group": "Cl", "length_ang": 2.209, "bond_order": 0.74, "charge": -0.48, "hydrogen_bonds_accepted": 1, "angle_from_the_leaving_atom": 136}, {"atoms": "Al2–O6", "group": "OH(O)", "length_ang": 1.95, "bond_order": 0.35, "charge": -0.43, "hydrogen_bonds_accepted": 0, "angle_from_the_leaving_atom": 77}], "other_changing_bonds": [{"atoms": "Sb5–O6", "length_ang": 3.001, "bond_order": 0.12}, {"atoms": "O6–O7", "length_ang": 1.636, "bond_order": 0.84}]}], "ways_into_side_wells": [{"from": "intermediate 1", "to": "intermediate 2", "point": "saddle 3", "what": "Between the two ends of its descents, H17 moves from O7 to O9.", "unstable_mode_per_cm": "465i", "that_mode_mostly_changes": ["O9–H17", "O7–H17"], "free_energy_at_25_C_kJ_per_mol": {"ωB97M-V": 20.8, "PBE0-D3(BJ)": 19.4, "r²SCAN-D4": 7.7, "LC-ωPBE-D3(BJ)": 21.8, "ωB97M-V in C-PCM": 17.1}, "energy_without_thermal_terms_by_ωB97M-V_kJ_per_mol": -31.7, "centre": "Al2", "centre's_charge": 0.89, "centre's_neighbours": [{"atoms": "Al2–Sb5", "group": "SbH₂, which leaves", "length_ang": 2.701, "bond_order": 0.84, "charge": -0.06}, {"atoms": "Al2–O1", "group": "OH₂", "length_ang": 2.058, "bond_order": 0.29, "charge": -0.7, "hydrogen_bonds_accepted": 0, "angle_from_the_leaving_atom": 87}, {"atoms": "Al2–Cl3", "group": "Cl", "length_ang": 2.212, "bond_order": 0.74, "charge": -0.5, "hydrogen_bonds_accepted": 0, "angle_from_the_leaving_atom": 126}, {"atoms": "Al2–Cl4", "group": "Cl", "length_ang": 2.235, "bond_order": 0.69, "charge": -0.49, "hydrogen_bonds_accepted": 1, "angle_from_the_leaving_atom": 120}, {"atoms": "Al2–O7", "group": "O(O)", "length_ang": 1.93, "bond_order": 0.38, "charge": -0.46, "hydrogen_bonds_accepted": 1, "angle_from_the_leaving_atom": 88}], "other_changing_bonds": [{"atoms": "O7–H17", "length_ang": 1.214, "bond_order": 0.41}, {"atoms": "O9–H17", "length_ang": 1.207, "bond_order": 0.42}]}], "net_reaction": {"about": "That bond's reaction with the neutral reagent, between separate molecules in the continuum with no explicit water, each at 1 mol/L but for water, which is pure. The form of [OH2]->[Al]([Cl])([Cl])[O][SbH2] that is used has OH(Al) and OH(Al)(Sb) in place of the named form's O(Al)(Sb) and OH₂(Al), since none was found that is clearly lower by ωB97M-V. The path's own products may differ from these, as by taking up water. Against eight measured equilibria, ωB97M-V's net reactions are 28 kJ/mol (109%) too favourable for the four in which HF replaces a borate's OH, and 6 (47%) off on average for the rest.", "smiles": "OO + [OH2]->[Al]([Cl])([Cl])[SbH2] >> O + [OH2]->[Al]([Cl])([Cl])[O][SbH2]", "free_energy_at_25_C_kJ_per_mol": {"ωB97M-V": -440.8, "PBE0-D3(BJ)": -417.5, "r²SCAN-D4": -433.8, "LC-ωPBE-D3(BJ)": -434.1, "CCSD(T)": -447.5, "ωB97M-V in C-PCM": -422.6}, "energy_without_thermal_terms_by_ωB97M-V_kJ_per_mol": -452.1}, "other_saddles_or_held_points": {"about": "These are the structures' own B3LYP-D4 energies, with no thermal terms, above the reactants' complex. None is on the paths above.", "list": [{"between": ["the products' complex", "intermediate 1"], "is_a_saddle": true, "energy_kJ_per_mol": 37.1, "changing_bonds_ang": ["Al–Sb 2.81", "Sb–O 3.01", "O–O 1.62"]}, {"between": ["the products' complex", "intermediate 2"], "is_a_saddle": true, "energy_kJ_per_mol": 42.4, "changing_bonds_ang": ["Al–Sb 2.82", "Sb–O 2.93", "O–O 1.62", "O–H 1.53", "O–H 1.03"]}, {"between": ["the reactants' complex", "an intermediate with the bond broken, and no new group other than water on the metal"], "is_a_saddle": false, "energy_kJ_per_mol": 52.8, "changing_bonds_ang": ["Al–Sb 3.51"]}]}, "starts_in_the_search": 10891, "series": ["AlCl₂(H₂O) bound to an element of group V, in which what changes is the group that leaves", "AlCl₂(H₂O)–SbH₂ with each etchant"], "structures_ang": {"the separate cluster": ["O -0.178 -0.324 -1.407", "Al 0.128 -0.786 0.405", "Cl 2.084 -1.737 0.403", "Cl -1.398 -2.296 0.731", "Sb -0.046 1.401 1.887", "H -0.087 -0.965 -2.138", "H 0.111 0.547 -1.736", "H 0.892 2.291 0.751", "H -1.506 1.868 1.105"], "the reactants' complex": ["O 0.237 1.311 0.774", "Al 0.539 1.761 -0.978", "Cl -1.485 1.990 -1.807", "Cl 1.445 3.742 -0.935", "Sb 1.919 -0.193 -2.127", "O -2.396 -1.406 0.101", "O -2.542 -1.069 -1.290", "O 0.018 -2.494 0.195", "O -2.118 0.832 1.644", "O 1.708 -0.723 1.556", "H -0.718 1.174 1.132", "H 0.808 0.568 1.142", "H 3.226 0.013 -1.023", "H 2.661 0.863 -3.267", "H -1.479 -1.822 0.138", "H -2.210 -0.146 -1.339", "H 0.384 -2.516 -0.704", "H 0.630 -1.908 0.695", "H -2.764 1.510 1.390", "H -2.339 0.036 1.099", "H 2.570 -0.671 1.108", "H 1.906 -0.853 2.497"], "saddle 1": ["O -0.373 -0.954 0.105", "Al -0.548 0.325 1.445", "Cl -2.666 0.462 1.975", "Cl 0.266 -0.921 3.131", "Sb 1.179 2.351 1.465", "O -1.295 1.477 -0.679", "O -2.002 0.590 -1.570", "O 1.770 -0.708 -1.397", "O -0.783 -3.438 0.730", "O 0.899 1.839 -2.131", "H 0.451 -0.904 -0.474", "H -0.536 -1.928 0.342", "H 0.785 2.753 3.092", "H 0.086 3.534 0.863", "H -0.468 1.692 -1.209", "H -1.665 -0.282 -1.276", "H 2.592 -0.754 -0.882", "H 1.872 -1.365 -2.105", "H -1.697 -3.712 0.551", "H -0.675 -3.542 1.690", "H 1.478 2.508 -1.734", "H 1.330 0.978 -1.931"], "intermediate 1": ["O 1.869 -0.311 0.151", "Al 1.316 0.033 1.906", "Cl 2.292 1.816 2.750", "Cl 2.893 -1.536 2.574", "Sb -0.592 -1.191 3.363", "O 0.079 2.317 0.226", "O -0.147 1.162 1.078", "O 0.847 0.827 -1.916", "O -2.162 0.090 -0.082", "O -1.335 -0.606 -2.629", "H 1.516 0.085 -0.713", "H 2.615 -0.905 -0.023", "H -2.017 -0.496 2.694", "H -0.685 -2.527 2.280", "H 0.375 1.905 -0.628", "H -0.957 0.690 0.648", "H 0.088 0.315 -2.297", "H 1.412 1.102 -2.654", "H -2.410 -0.704 0.418", "H -1.914 -0.224 -0.983", "H -1.901 -0.294 -3.353", "H -1.182 -1.548 -2.812"], "saddle 2": ["O -0.435 1.540 -0.936", "Al 1.058 1.583 0.244", "Cl -0.163 2.632 1.799", "Cl 2.318 3.077 -0.743", "Sb 2.653 0.433 2.206", "O 1.073 -0.299 -2.110", "O 1.621 -0.035 -0.619", "O -1.985 -1.945 -0.151", "O 0.660 -2.166 0.293", "O -2.747 0.754 0.049", "H -0.230 0.917 -1.673", "H -1.336 1.291 -0.568", "H 3.451 -0.867 1.412", "H 1.441 -0.625 2.821", "H -2.893 1.051 0.963", "H 1.841 0.039 -2.605", "H 1.247 -0.930 -0.196", "H -2.202 -2.231 -1.051", "H -0.325 -2.096 0.148", "H 0.785 -2.134 1.256", "H -3.542 1.023 -0.440", "H -2.290 -1.012 -0.099"], "the products' complex": ["O -1.694 0.283 0.722", "Al -0.901 -1.152 1.349", "Cl -2.180 -2.897 1.227", "Cl -0.248 -0.872 3.394", "Sb 2.185 -2.681 0.483", "O 0.533 -1.391 0.313", "O 1.785 2.001 -1.368", "O -2.087 0.310 -1.982", "O -0.022 2.461 0.624", "O 0.568 -0.359 -2.006", "H -2.507 0.568 1.165", "H -0.623 1.676 0.680", "H 2.777 -1.816 1.845", "H 1.288 -3.724 1.510", "H 1.055 0.491 -1.854", "H -0.374 -0.089 -2.145", "H -2.274 1.221 -2.255", "H 0.527 -0.968 -0.637", "H 1.190 2.198 -0.600", "H 0.365 2.543 1.509", "H -2.023 0.343 -0.995", "H 2.661 1.854 -0.979"], "intermediate 2": ["O 0.589 -2.789 0.570", "Al 1.874 1.076 0.253", "Cl 3.865 0.448 0.890", "Cl 1.596 0.446 -1.839", "Sb 1.346 3.617 0.806", "O 0.726 0.191 2.490", "O 0.678 -0.045 1.059", "O -2.043 -2.523 -0.034", "O -1.622 1.270 -1.896", "O -1.792 -0.012 0.342", "H 0.737 -1.829 0.727", "H 1.181 -3.019 -0.162", "H 2.395 4.179 -0.439", "H 0.001 3.632 -0.269", "H 1.165 -0.617 2.816", "H -2.233 -2.761 -0.955", "H -1.087 -2.753 0.112", "H -0.821 0.022 0.665", "H -0.677 1.137 -2.102", "H -2.101 0.859 -2.633", "H -1.801 0.484 -0.551", "H -1.974 -1.012 0.151"], "saddle 3": ["O 1.055 3.169 0.603", "Al 0.478 1.457 -0.383", "Cl 0.447 2.540 -2.312", "Cl -1.443 1.619 0.747", "Sb 2.629 0.268 0.738", "O -1.207 -0.313 -1.937", "O 0.035 -0.243 -1.182", "O -0.441 -0.932 2.601", "O -0.151 -2.179 0.259", "O -2.502 -2.656 -0.926", "H 1.961 3.472 0.419", "H 0.487 3.958 0.546", "H 3.686 1.554 0.288", "H 3.071 -0.635 -0.659", "H -3.304 -2.463 -0.416", "H -0.876 -0.448 -2.843", "H -0.019 -1.215 -0.455", "H -0.786 -0.094 2.236", "H -1.044 -2.528 -0.011", "H -0.260 -1.801 1.180", "H -2.277 -1.817 -1.379", "H 0.461 -0.713 2.888"], "saddle 4": ["O -0.866 0.497 1.301", "Al 0.503 -0.758 1.451", "Cl -0.541 -2.059 2.968", "Cl 2.082 0.050 2.766", "Sb 0.308 -2.862 -0.357", "O 1.474 -0.108 -0.111", "O 2.156 1.378 -0.156", "O -2.466 -0.335 -0.651", "O -0.045 2.827 0.538", "O -0.154 0.363 -2.053", "H -0.604 1.440 1.017", "H -1.576 0.211 0.656", "H 1.400 -2.486 -1.632", "H 1.542 -3.715 0.490", "H -1.033 0.119 -1.681", "H -0.026 -0.223 -2.814", "H -3.352 0.028 -0.815", "H 0.854 0.031 -0.924", "H -0.527 3.149 -0.239", "H 0.802 2.453 0.189", "H -2.575 -1.301 -0.634", "H 2.641 1.300 0.690"]}, "run_times": ["search by a learned potential (OrbMol-v2) plus a model of solvation, 8 runs (10 to 22 atoms): 49 to 1,452 s each on 16 vCPUs (AMD EPYC, Intel Xeon).", "convergence of saddles, with the descents to their ends, by B3LYP-D4 in C-PCM water, in PySCF, 10 runs (22 atoms): 249 to 2,151 s each on 8 vCPUs (AMD EPYC, Intel Xeon).", "relaxation of the lowest candidates by B3LYP-D4 in C-PCM water, in PySCF, 4 runs (22 atoms): 402 to 500 s each on 8 vCPUs (AMD EPYC, Intel Xeon).", "search by a learned potential (OrbMol-v2) plus a model of solvation (22 atoms): 319 s on 32 vCPUs (AMD EPYC).", "vibrations by B3LYP-D4 in C-PCM water, in PySCF, 9 runs (22 atoms): 595 to 943 s each on 16 vCPUs (AMD EPYC, Intel Xeon).", "def2-TZVPD single points in PySCF, in four functionals in SMD water, and in ωB97M-V also in C-PCM and a vacuum, 21 runs (3 to 22 atoms): 18 to 1,045 s each on 4 vCPUs (AMD EPYC, Intel Xeon).", "relaxed scan of a bond by B3LYP-D4 in C-PCM water, in PySCF (22 atoms): 696 s on 8 vCPUs (Intel Xeon).", "search by a learned potential (OrbMol-v2) plus a model of solvation, 4 runs (3 to 10 atoms): 10 to 234 s each on 4 vCPUs (AMD EPYC, Intel Xeon).", "relaxation of the lowest candidates by B3LYP-D4 in C-PCM water, in PySCF, 6 runs (3 to 13 atoms): 17 to 235 s each on 4 vCPUs (AMD EPYC).", "vibrations by B3LYP-D4 in C-PCM water, in PySCF, 6 runs (3 to 13 atoms): 7 to 324 s each on 4 vCPUs (AMD EPYC, Intel Xeon)."]}